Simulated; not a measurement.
{"formula": "AlN", "space_group": "P6_3mc", "property": "a dopant's or impurity's charge states, levels and formation energy", "of": {"defect": "interstitial Cr"}, "series": ["Guests between the atoms in AlN (P6_3mc)", "Cr between the atoms in different crystals"], "results": {"r²SCAN": {"method": {"name": "r²SCAN supercell at one k-point, searched from several starting structures in PBEsol, corrected for its size, and set against HSE06's band edges, with the energies of the states that are stable or nearly so from a larger supercell of 156 atoms", "program": "VASP 6.6.1 for the supercells and the alignment of the band edges, and our DFT code for the host's permittivities, gap in HSE06 and competing phases, with our own scripts for the search, the relaxations and the size correction", "known_error": "As it's run here, against 10 measured levels of interstitials (all in Si or Ge), this method was 0.08 eV off on average, or 7% of the gap (18% at worst), where guessing mid-gap is 27% off. Any that it didn't find in the gap (2) count as at its edge. That passed our mark. The tests of the method as it's run here weren't blind: the calculation, and our rules for which values count, were refined after results on those cases had been seen, though nothing was fitted to them. Formation energies were checked only for 8 interstitial 3d metals in Si, and were 0.43 eV (16%) from measured ones on average, and mostly too low.", "formation_energies": "They are VASP's, all lowered by 0.03 eV, which is our DFT code's difference from it on single points at a charge of +2, each with its own elements. That is because VASP's PAW files here are lighter."}, "values": {"host_band_gap_in_HSE06_eV": 5.6, "stable_charges": [3, 2, 1, 0], "transition_levels": [{"charges": "+3/+2", "above_valence_band_eV": 2.0, "below_conduction_band_eV": 3.6}, {"charges": "+2/+1", "above_valence_band_eV": 2.89, "below_conduction_band_eV": 2.7}, {"charges": "+1/0", "above_valence_band_eV": 4.35, "below_conduction_band_eV": 1.25}], "formation_energy_with_fermi_level_at_valence_band_top_eV": {"+4": -0.65, "+3": -1.16, "+2": 0.84, "+1": 3.73, "0": 8.08, "-1": 14.22, "-2": 20.09}, "formation_energy_with_fermi_level_in_mid_gap_eV": 6.43, "growth_for_these_energies": {"favours_the_defect": "most", "chemical_potentials_from_elements_at_0_K_eV": {"Cr": 0.0}, "in_equilibrium_with": ["elemental Cr"]}, "unpaired_electrons": {"+3": 3, "+2": 2, "+1": 1, "0": 0}}, "bader_charges": {"method": "Bader's partition of r²SCAN's density in our DFT code, on VASP's structures and spins, in units of e. They are usually much smaller than formal charges.", "by_the_cell's_charge": {"+3": {"guest": 1.41, "nearest_neighbours": [{"element": "Al", "count": 2, "mean_charge": 2.5, "in_the_perfect_crystal": 2.5}, {"element": "N", "count": 6, "mean_charge": -2.33, "in_the_perfect_crystal": -2.5}]}, "+2": {"guest": 0.95, "nearest_neighbours": [{"element": "Al", "count": 3, "mean_charge": 2.49, "in_the_perfect_crystal": 2.5}, {"element": "N", "count": 6, "mean_charge": -2.38, "in_the_perfect_crystal": -2.5}]}, "+1": {"guest": 0.45, "nearest_neighbours": [{"element": "Al", "count": 6, "mean_charge": 2.49, "in_the_perfect_crystal": 2.5}, {"element": "N", "count": 6, "mean_charge": -2.42, "in_the_perfect_crystal": -2.5}]}, "0": {"guest": -0.1, "nearest_neighbours": [{"element": "Al", "count": 6, "mean_charge": 2.48, "in_the_perfect_crystal": 2.5}, {"element": "N", "count": 6, "mean_charge": -2.45, "in_the_perfect_crystal": -2.5}]}}}, "second_code": {"method": "Our DFT code repeated the stable states in r²SCAN as single points on VASP's structures and spins, with its own PAW files and its own energies of the elements. It then searched each for a lower electronic state, with the spin free and the atoms held. The structures, the band edges, any change in a larger supercell and any hydrogen-like estimate are taken from the first calculation, so those aren't checked.", "levels_above_valence_band": {"(+3/+2)": {"VASP_eV": 2.0, "dft_eV": 2.02, "difference_as_percent_of_the_gap": 0.4}, "(+2/+1)": {"VASP_eV": 2.89, "dft_eV": 2.93, "difference_as_percent_of_the_gap": 0.6}, "(+1/0)": {"VASP_eV": 4.35, "dft_eV": 4.38, "difference_as_percent_of_the_gap": 0.5}}, "formation_energy_from_the_elements_in_mid_gap": {"VASP_eV": 6.47, "dft_eV": 6.43, "difference_as_percent": -0.5}, "search_by_charge": {"+3": "It found no state more than 0.05 eV lower.", "+2": "It found no state more than 0.05 eV lower.", "+1": "It found no state more than 0.05 eV lower.", "0": "It found no state more than 0.05 eV lower."}}, "g0w0": {"method": "Our DFT code ran G₀W₀ from r²SCAN, without spin–orbit coupling, on the host's own cell, with a k-mesh of 5×5×3, and on the defect's closed shells, with the supercell's 64 sites and one k-point. A closed shell's quasiparticle gives the level with the atoms held, and our own code corrects that for the cell's size, taking its charge as a point. VASP's energy of the relaxation that follows is added where an electron leaves, and subtracted where one arrives. A level that takes several electrons at once is the mean of its steps. These levels weren't converged in the cell's size or checked against measurements, and a d or f level can depend strongly on the functional from which G₀W₀ starts.", "host's_gap_eV": 6.4, "levels": {"(+1/0)": {"r²SCAN's_level_as_percent_of_HSE06's_gap": 78, "G₀W₀'s_level_above_its_valence_band_eV": 4.66, "as_percent_of_its_gap": 73, "steps": [{"from_charge": 0, "to_charge": 1, "G₀W₀'s_level_with_the_atoms_held_eV": 3.7, "r²SCAN's_relaxation_energy_eV": 0.94, "change_in_a_larger_supercell_eV": 0.03}]}}}}, "HSE06": {"method": {"name": "HSE06 supercell at one k-point, with the atoms relaxed from where r²SCAN left them after a search in PBEsol, and also from where the other hybrid did, and corrected for its size, with r²SCAN's changes of energy in a larger supercell of 156 atoms", "program": "Our DFT code, after the semilocal runs in VASP 6.6.1, with our own scripts for the search, the relaxations and the size correction", "known_error": "As it's run here, against 9 measured levels of interstitials (all in Si or Ge), this method was 0.13 eV off on average, or 12% of the gap (28% at worst), where guessing mid-gap is 26% off. Any that it didn't find in the gap (2) count as at its edge. That missed our pass mark, since it lacked over a fifth of the levels. It gave no value for 1 more. The tests of the method as it's run here weren't blind: the calculation, and our rules for which values count, were refined after results on those cases had been seen, though nothing was fitted to them."}, "values": {"host_band_gap_eV": 5.6, "stable_charges": [3, 2, 1, 0], "transition_levels": [{"charges": "+3/+2", "above_valence_band_eV": 1.77, "below_conduction_band_eV": 3.83}, {"charges": "+2/+1", "above_valence_band_eV": 2.87, "below_conduction_band_eV": 2.72}, {"charges": "+1/0", "above_valence_band_eV": 4.45, "below_conduction_band_eV": 1.15}], "capture_of_a_carrier": {"charge_before": 1, "captures": "hole", "zero_phonon_line_eV": 2.87, "relaxation_energy_eV": 0.68, "mean_phonon_energy_meV": 91, "huang_rhys_factor": 7.4, "classical_barrier_to_nonradiative_capture_eV": 1.79, "emission_peak_if_radiative_eV": 2.2, "emission_width_at_300_K_eV": 0.6}}}, "DD-RSH-CAM": {"method": {"name": "DD-RSH-CAM supercell at one k-point, with the atoms relaxed from where r²SCAN left them after a search in PBEsol, and corrected for its size, with r²SCAN's changes of energy in a larger supercell of 156 atoms", "program": "Our DFT code, after the semilocal runs in VASP 6.6.1, with our own scripts for the search, the relaxations and the size correction", "known_error": "As it's run here, against 9 measured levels of interstitials (all in Si or Ge), this method was 0.23 eV off on average, or 20% of the gap (54% at worst), and mostly too high, where guessing mid-gap is 26% off. Any that it didn't find in the gap (2) count as at its edge. That missed our pass mark, since it lacked over a fifth of the levels. It gave no value for 1 more. The tests of the method as it's run here weren't blind: the calculation, and our rules for which values count, were refined after results on those cases had been seen, though nothing was fitted to them."}, "values": {"host_band_gap_eV": 6.4, "stable_charges": [3, 2, 1, 0, -2], "transition_levels": [{"charges": "+3/+2", "above_valence_band_eV": 2.52, "below_conduction_band_eV": 3.88}, {"charges": "+2/+1", "above_valence_band_eV": 3.88, "below_conduction_band_eV": 2.52}, {"charges": "+1/0", "above_valence_band_eV": 5.58, "below_conduction_band_eV": 0.82}, {"charges": "0/-2", "above_valence_band_eV": 5.94, "below_conduction_band_eV": 0.46}], "capture_of_a_carrier": {"charge_before": 3, "captures": "electron", "zero_phonon_line_eV": 3.88, "relaxation_energy_eV": 0.85, "mean_phonon_energy_meV": 95, "huang_rhys_factor": null, "classical_barrier_to_nonradiative_capture_eV": 2.72, "emission_peak_if_radiative_eV": 3.04, "emission_width_at_300_K_eV": 0.69}}}}, "formation_energy_from_the_elements_in_mid_gap": {"about": "The guest comes from its element at 0 K, and any atom that it replaces returns to its own, so no compound limits their chemical potentials. The Fermi level is in the middle of HSE06's gap, and each method has its own lowest charge there. The elements have r²SCAN's structures and magnetic orders in each method, but for weak moments and moves worth under 0.05 eV, and any change that r²SCAN found in a larger supercell is added in each. Unless it's noted otherwise, the r²SCAN and rev-vdW-DF2 values are VASP's, shifted by our DFT code's difference from it on single points in r²SCAN. The HSE06 value comes from the same code and supercells as its levels, with no dispersion forces. The rev-vdW-DF2 value comes from single points in VASP on r²SCAN's structures and spins, at each charge within 0.5 eV of the lowest in r²SCAN. HSE06's and rev-vdW-DF2's formation energies haven't been checked against measurements. The charge in mid-gap is +2 in r²SCAN, +2 in HSE06, +1 in rev-vdW-DF2. HSE06's value rests on elemental Cr, and a hybrid is poorly suited to a magnetic metal.", "r²SCAN": {"program": "VASP, shifted towards our DFT code", "charge": 2, "energy_eV": 6.43}, "HSE06": {"program": "our DFT code", "charge": 2, "energy_eV": 6.13, "by_charge_with_fermi_level_at_valence_band_top_eV": {"+3": -1.23, "+2": 0.54, "+1": 3.41, "0": 7.86}}, "rev-vdW-DF2": {"program": "VASP, shifted towards our DFT code", "charge": 1, "energy_eV": 6.49}, "agreement": {"on_the_sign": "they agree", "spread_eV": 0.36, "spread_as_percent_of_the_mean_size": 6}}, "explaining_quantities": {"about": "These are for the first supercell, and the charges that came out stable, except those whose energy is only an estimate. Each functional relaxes from the last one's structure, and stops once it's predicted to gain under 8 meV more (16 in r²SCAN, after its first step), so distances may be a few hundredths of an Å off its own minimum, or still the last one's. One k-point can split bonds that should be equal, by as much as 6% for a soft centre in a narrow gap, and so a splitting of that size doesn't show a real distortion. A guest's move off its site may be false too. Orbitals are Kohn–Sham ones at the supercell's one k-point, which misses the band edges, and count from that functional's own valence-band top with no correction for the cell's charge, so they aren't transition levels. The nearest atoms needn't all be bonded.", "host_band_edges_on_r²SCAN's_structure_with_the_mean_potentials_aligned": {"r²SCAN": {"valence_band_top_eV": 0.0, "conduction_band_bottom_eV": 4.91}, "HSE06": {"valence_band_top_eV": -0.65, "conduction_band_bottom_eV": 4.95}}, "host_static_permittivity_in_r²SCAN_principal_values": [7.8, 7.8, 9.2], "r²SCAN": {"moments_and_shares": "within VASP's atomic spheres", "by_charge": {"+3": {"nearest_atoms_Å": {"N": [1.94, 2.07, 2.07, 2.15, 2.16, 2.34], "Al": [2.32, 2.32, 2.4]}, "largest_move_of_a_host_atom_Å": 0.82, "the_cell's_moment_μB": 3, "moment_on_the_guest_μB": 2.44, "highest_filled_orbital": {"eV": 0.26, "percent_on_the_guest": 57}, "lowest_empty_orbital": {"eV": 2.83, "percent_on_the_guest": 86}}, "+2": {"nearest_atoms_Å": {"N": [2.05, 2.09, 2.09, 2.18, 2.21, 2.21], "Al": [2.19, 2.23, 2.23, 2.56]}, "largest_move_of_a_host_atom_Å": 0.27, "the_cell's_moment_μB": 2, "moment_on_the_guest_μB": 1.6, "highest_filled_orbital": {"eV": 2.19, "percent_on_the_guest": 83}, "lowest_empty_orbital": {"eV": 3.07, "percent_on_the_guest": 84}}, "+1": {"nearest_atoms_Å": {"N": [2.12, 2.12, 2.12, 2.25, 2.26, 2.26], "Al": [2.19, 2.19, 2.19, 2.49, 2.49, 2.5]}, "largest_move_of_a_host_atom_Å": 0.22, "the_cell's_moment_μB": 1, "moment_on_the_guest_μB": 0.8, "highest_filled_orbital": {"eV": 2.69, "percent_on_the_guest": 83}, "lowest_empty_orbital": {"eV": 4.3, "percent_on_the_guest": 85}}, "0": {"nearest_atoms_Å": {"N": [2.15, 2.15, 2.15, 2.3, 2.3, 2.31], "Al": [2.2, 2.21, 2.22, 2.36, 2.36, 2.37]}, "largest_move_of_a_host_atom_Å": 0.21, "the_cell's_moment_μB": 0, "highest_filled_orbital": {"eV": 3.33, "percent_on_the_guest": 79}, "lowest_empty_orbital": {"eV": 5.61, "percent_on_the_guest": 14}}}}, "HSE06": {"moments_and_shares": "Hirshfeld's and Voronoi's, in our DFT code", "by_charge": {"+3": {"nearest_atoms_Å": {"N": [1.94, 2.07, 2.07, 2.14, 2.15, 2.33], "Al": [2.33, 2.33, 2.41]}, "largest_move_of_a_host_atom_Å": 0.83, "the_cell's_moment_μB": 3, "moment_on_the_guest_μB": 2.55, "highest_filled_orbital": {"eV": -0.07, "percent_on_the_guest": 20}, "lowest_empty_orbital": {"eV": 4.11, "percent_on_the_guest": 64}}, "+2": {"nearest_atoms_Å": {"N": [2.04, 2.09, 2.09, 2.17, 2.2, 2.2], "Al": [2.21, 2.24, 2.24]}, "largest_move_of_a_host_atom_Å": 0.28, "the_cell's_moment_μB": 2, "moment_on_the_guest_μB": 1.66, "highest_filled_orbital": {"eV": 1.81, "percent_on_the_guest": 66}, "lowest_empty_orbital": {"eV": 4.53, "percent_on_the_guest": 61}}, "+1": {"nearest_atoms_Å": {"N": [2.11, 2.12, 2.12, 2.24, 2.24, 2.24], "Al": [2.2, 2.2, 2.2, 2.5, 2.5, 2.51]}, "largest_move_of_a_host_atom_Å": 0.23, "the_cell's_moment_μB": 1, "moment_on_the_guest_μB": 0.83, "highest_filled_orbital": {"eV": 2.55, "percent_on_the_guest": 65}, "lowest_empty_orbital": {"eV": 5.68, "percent_on_the_guest": 47}}, "0": {"nearest_atoms_Å": {"N": [2.14, 2.14, 2.14, 2.29, 2.29, 2.29], "Al": [2.21, 2.21, 2.21, 2.38, 2.38, 2.39]}, "largest_move_of_a_host_atom_Å": 0.21, "the_cell's_moment_μB": 0, "highest_filled_orbital": {"eV": 3.46, "percent_on_the_guest": 60}, "lowest_empty_orbital": {"eV": 6.36, "percent_on_the_guest": 2}}}}, "DD-RSH-CAM": {"moments_and_shares": "Hirshfeld's and Voronoi's, in our DFT code", "by_charge": {"+3": {"nearest_atoms_Å": {"N": [1.94, 2.06, 2.07, 2.13, 2.14, 2.33], "Al": [2.33, 2.34, 2.42]}, "largest_move_of_a_host_atom_Å": 0.85, "the_cell's_moment_μB": 3, "moment_on_the_guest_μB": 2.66, "highest_filled_orbital": {"eV": -0.22, "percent_on_the_guest": 3}, "lowest_empty_orbital": {"eV": 5.66, "percent_on_the_guest": 57}}, "+2": {"nearest_atoms_Å": {"N": [2.03, 2.04, 2.09, 2.2, 2.27, 2.37], "Al": [2.26, 2.27, 2.29, 2.53]}, "largest_move_of_a_host_atom_Å": 0.29, "the_cell's_moment_μB": 4, "moment_on_the_guest_μB": 3.31, "highest_filled_orbital": {"eV": 1.44, "percent_on_the_guest": 48}, "lowest_empty_orbital": {"eV": 6.69, "percent_on_the_guest": 37}}, "+1": {"nearest_atoms_Å": {"N": [2.11, 2.11, 2.11, 2.24, 2.24, 2.24], "Al": [2.2, 2.2, 2.2, 2.52, 2.52, 2.53]}, "largest_move_of_a_host_atom_Å": 0.23, "the_cell's_moment_μB": 1, "moment_on_the_guest_μB": 0.87, "highest_filled_orbital": {"eV": 2.45, "percent_on_the_guest": 65}, "lowest_empty_orbital": {"eV": 7.13, "percent_on_the_guest": 8}}, "0": {"nearest_atoms_Å": {"N": [2.14, 2.14, 2.14, 2.3, 2.3, 2.3], "Al": [2.2, 2.2, 2.21, 2.38, 2.38, 2.39]}, "largest_move_of_a_host_atom_Å": 0.2, "the_cell's_moment_μB": 0, "highest_filled_orbital": {"eV": 3.58, "percent_on_the_guest": 62}, "lowest_empty_orbital": {"eV": 7.26, "percent_on_the_guest": 1}}, "-2": {"nearest_atoms_Å": {"N": [1.95, 2.02, 2.32], "Al": [2.24, 2.41]}, "largest_move_of_a_host_atom_Å": 0.85, "the_cell's_moment_μB": 4, "moment_on_the_guest_μB": 3.52, "highest_filled_orbital": {"eV": 4.5, "percent_on_the_guest": 12}, "lowest_empty_orbital": {"eV": 7.16, "percent_on_the_guest": 17}}}}}, "structure": {"host": {"relaxed_in": "r²SCAN", "relaxed_by": "our DFT code", "cell": {"a": 3.107, "c": 4.979}, "sites": [["Al", "2b", "1/3", "2/3", 0], ["N", "2b", "1/3", "2/3", 0.3816]], "starting_structure": "a measured one from the Crystallography Open Database"}, "defect_in_r²SCAN": {"supercell_vectors_Å": [[7.768, 2.691, -4.979], [-1.554, 8.072, -4.979], [7.768, 2.691, 4.979]], "the_16_nearest_atoms_from_the_guest_by_charge_Å": {"+3": [["N", 1.33, 0.76, 1.2], ["N", -1.62, 0.79, 1.02], ["N", -0.12, -1.8, 1.02], ["N", 1.33, -0.97, -1.38], ["N", -0.18, 1.64, -1.38], ["Al", -0.18, -2.1, -0.96], ["Al", -1.91, 0.9, -0.96], ["N", -1.65, -0.95, -1.36], ["Al", 1.54, 0.89, -1.62], ["Al", -0.14, 1.79, 1.83], ["Al", 1.5, -1.03, 1.83], ["Al", -1.74, -1.02, 1.74], ["Al", 2.95, -1.87, -0.78], ["Al", -0.14, 3.5, -0.79], ["N", -0.15, 3.49, 1.09], ["N", 2.97, -1.89, 1.11]], "+2": [["N", 1.51, -0.87, 1.08], ["N", -1.56, -0.89, 1.08], ["N", -0.01, 1.79, 1.08], ["N", -1.5, 0.87, -1.32], ["Al", 1.72, -0.99, -0.94], ["N", 1.51, 0.9, -1.34], ["N", -0.02, -1.75, -1.34], ["Al", -1.75, -1.02, -0.92], ["Al", 0.01, 2.03, -0.91], ["Al", -1.62, 0.93, 1.75], ["Al", 1.6, 0.96, 1.77], ["Al", -0.03, -1.87, 1.77], ["Al", -3.11, 1.8, -0.76], ["Al", -0.02, -3.59, -0.78], ["Al", 3.1, 1.81, -0.78], ["Al", -1.56, 0.9, -3.27]], "+1": [["N", 1.59, -0.92, 1.06], ["N", -0.01, 1.83, 1.06], ["N", -1.59, -0.91, 1.06], ["Al", 0.0, 1.98, -0.93], ["Al", -1.72, -0.99, -0.93], ["Al", 1.72, -0.99, -0.93], ["N", -1.54, 0.89, -1.39], ["N", 1.54, 0.89, -1.39], ["N", 0.0, -1.78, -1.39], ["Al", 1.59, 0.92, 1.68], ["Al", 0.0, -1.84, 1.68], ["Al", -1.6, 0.92, 1.69], ["Al", -3.11, 1.8, -0.82], ["Al", 3.11, 1.8, -0.83], ["Al", -0.01, -3.59, -0.83], ["N", -0.01, -3.6, 1.06]], "0": [["N", -1.68, -0.95, 0.94], ["N", 1.67, -0.96, 0.94], ["N", -0.01, 1.93, 0.94], ["Al", 1.71, -0.98, -0.98], ["Al", -1.72, -0.98, -0.98], ["Al", -0.01, 1.99, -0.98], ["N", 0.0, -1.77, -1.47], ["N", 1.53, 0.89, -1.47], ["N", -1.54, 0.89, -1.47], ["Al", 0.0, -1.75, 1.58], ["Al", 1.52, 0.88, 1.58], ["Al", -1.52, 0.88, 1.59], ["Al", 0.0, -3.57, -0.89], ["Al", 3.09, 1.79, -0.89], ["Al", -3.1, 1.79, -0.89], ["N", -0.01, -3.56, 0.99]]}}}, "notes": {"on all the methods": ["Charges from +6 to −4 were calculated, in a supercell of 64 atoms whose images lie 9.6 Å apart. There, at one mean-value k-point, away from Γ, VASP relaxed 94 defect structures with PBEsol, and then, with r²SCAN, the best at each charge that the defect held. A relaxation stops, often at its first step in the second functional, once it is predicted to gain under 4 meV more in the first or 8 meV in the second (16 after its first step), and that gain is counted. One that runs out of steps may have up to 50 meV left. The size correction (after Kumagai and Oba) uses a static permittivity of 7.8 to 9.2 by axis. Of the structures in PBEsol, 32 began from random places, at charges of +3, +2, +1 and 0. Where PBEsol left other forms near the best there, the lowest few were relaxed in r²SCAN too. Last, seven in PBEsol began from the best structure of a nearby charge. That stage found no clearly lower state that is counted. Since the first supercell's size can decide between close structures, one more of them, at a charge of +3, was relaxed in r²SCAN in a larger one too. No clearly lower state came of that. Afterwards the best structure was relaxed again in r²SCAN with another net moment: 3 μB at −1, 5 μB at −1, 2 μB at −2 and 4 μB at −2. Such starting structures were picked by the spins that a hybrid or a second code had found in a first pass, by close d orbitals, or by the next charge's new spin. That gave a lower state, in the first supercell by 0.58 eV at −2 (from 0 to 4 μB). With 5 μB at −1 it came to no usable end.", "Only its likeliest places and some random ones were calculated, so a lower one may have been missed.", "A guest that takes a host atom's site, and leaves that atom between the others, can count as this defect too, but the search often misses such forms. The values aren't compared with those of the two as separate defects, which may cost less.", "Only the nearest neighbours are listed, so longer bonds may be left out.", "Every value leaves out spin–orbit coupling, which in r²SCAN hardly changes the host's gap.", "The host was relaxed with its symmetry kept. On a coarser k-mesh that both codes took, VASP's gap with the supercell's PAW files differs from our DFT code's in HSE06 by −0.013 eV (−0.2%), and in DD-RSH-CAM by −0.056 eV (−0.9%). The conduction-band bottom is set by our DFT code's gap, so depths below it from VASP's cells would change by as much against VASP's own.", "DD-RSH-CAM's share of exact exchange comes from the electronic permittivity in r²SCAN, and wasn't made self-consistent. Fitted to the screening in the random-phase approximation on r²SCAN's bands, its inverse range is 1.43 Å⁻¹.", "The search can still miss a lower structure. In 91 settled defects of a random sample, twelve further random starting structures at each charge that they held lowered the least energy at some Fermi level by over 0.1 eV in 11, in r²SCAN's first supercell. The median of those falls was 0.4 eV (17% of the gap), and the largest 1.9 eV. Counting unstable charges too, 27 of 424 states fell by over 0.1 eV. This record's values include no such further random structures.", "To scale any error here, 0.1 eV is 1.8% of this crystal's gap in HSE06. The tests and other runs of ours that the methods' notes cite mostly used earlier builds of the programs."], "on r²SCAN": ["Aligned by the mean electrostatic potential, HSE06's valence-band top lies 0.65 eV below r²SCAN's, and its conduction-band bottom 0.04 eV above r²SCAN's, whose gap is 4.91 eV with the supercell's settings. Unless it is said below, a deep level stays put while those edges move, so its depth changes by that edge's shift.", "With r²SCAN, VASP also relaxed the states that are stable or nearly so in a larger supercell, of 156 atoms whose images lie 12.3 Å apart, and corrected them likewise. That changed their energies by −0.15 eV at +3, −0.09 eV at +2, −0.06 eV at +1 and −0.03 eV at 0. The results include those changes, while the structures and the relaxation that follows a capture are the first cell's. Any other charge takes the change of the nearest one that was repeated. Counting from the valence-band top, the first cell alone gave (+3/+2) at 1.94 eV; (+2/+1) at 2.86 eV; (+1/0) at 4.32 eV.", "At a charge of +3, with three unpaired electrons and 93% of the atoms' spin on one Cr, it has 6 N at 1.94 to 2.34 Å and 2 Al at 2.32 Å, and one Al atom has moved 0.8 Å away from it. At a charge of +2, with two unpaired electrons and 92% of the atoms' spin on one Cr, it has 6 N at 2.05 to 2.21 Å and 3 Al at 2.19 to 2.23 Å. At a charge of +1, with one unpaired electron and 92% of the atoms' spin on one Cr, it has 6 N at 2.12 to 2.26 Å and 6 Al at 2.19 to 2.50 Å.", "Of that relaxation, 0.24 eV is the correction for the cell's size, mostly for the ions' polarisation beyond it. The motion and its forces are only those within the cell. By the forces that set off that motion, the phonons' mean energy is 88 meV, and so the Huang–Rhys factor is 8.4. That makes the band 0.60 eV wide at half its height in the cold, and 0.62 eV at 300 K. The two states' parabolas cross 1.6 eV up, which is the classical barrier to capture without light. Any error in HSE06's gap passes into these energies. Stiff modes rule the phonons' mean energy, so the Huang–Rhys factor is a lower bound. This isn't the light of a transition within Cr's own d or f shells, which wasn't calculated. In our tests of an earlier version of this method in GaN, emission peaks were 0.15 to 0.9 eV too low, or 4 to 26% of its gap.", "Where Cr has a partly filled d or f shell, its levels are less sure, since r²SCAN misplaces such a shell.", "With the Fermi level at the valence-band top, the formation energy is 0.52 eV at a charge of +5, 26.53 eV at −3 and 33.40 eV at −4. By these runs those charges are never stable, and in a larger cell the defect may not keep them.", "No formation energy is given at a charge of +6, where the spin that lay lowest in PBEsol had some of its charge in a band, so that the one that was kept may be an excited state.", "With the Fermi level less than 0.39 eV above the valence-band top its energy is below zero, so it would form until it had pushed the Fermi level back.", "The size correction reaches 5.3 eV in the first supercell, so the energy at a charge of +4, +3 and +2 is less sure. HSE06 often makes so wide a gap too narrow, by a few tenths of an eV or, in the widest, by over 2 eV, so levels may lie further from one edge or both than is given, and one just inside the true gap may be missed. The edges' error also passes into the formation energies of charged states, and of those with a shallow or localised carrier.", "The chemical potentials rest on energies at 0 K in r²SCAN, by our DFT code, of the elements, the host and any competing phases, each relaxed within its symmetry and searched for lower magnetic states in small cells. Those phases were picked from lists of known and predicted crystals by earlier calculations and learned potentials' estimates, so one may have been missed. Unmeasured cells that seem to be only the host with a little of the guest weren't counted."], "on HSE06": ["Our DFT code then relaxed the perfect cell and 15 of the defect's structures in HSE06, on the same lattice. The perfect cell's atoms hardly moved. The valence-band top and the gap of 5.60 eV are HSE06's by our DFT code for the crystal's own cell, whose atoms were relaxed likewise, but on a k-mesh and with its symmetry kept. That hardly changed the gap.", "At each structure's end our DFT code searched for a lower electronic state, with the net spin free. The atoms were held in that search, so it can miss a state that is lower only once they have moved. For the states that count it found none more than 0.03 eV lower.", "At a charge of +2 the defect was also relaxed from the structure and spin that it has in DD-RSH-CAM, which gave no clearly lower state that it holds tightly.", "With r²SCAN, VASP also relaxed the states that are stable or nearly so in a larger supercell, of 156 atoms whose images lie 12.3 Å apart, and corrected them likewise. That changed their energies by −0.15 eV at +3, −0.09 eV at +2, −0.06 eV at +1 and −0.03 eV at 0. HSE06 wasn't run in that cell, and its energies at those charges are given the same changes. Any other charge takes the change of the nearest one that was repeated.", "As the Fermi level rises through the gap, the defect's charge goes from +3 to +2, then +1, then 0. (+3/+2) lies 1.77 eV above the valence-band top and 3.83 eV below the conduction-band bottom. (+2/+1) lies 2.87 eV above the valence-band top and 2.72 eV below the conduction-band bottom. (+1/0) lies 4.45 eV above the valence-band top and 1.15 eV below the conduction-band bottom. No negative state was found to be stable in the gap (though the crossing (0/−2) lies only 0.14 eV inside the conduction band).", "At a charge of +3, with three unpaired electrons and 84% of the atoms' spin on one Cr, it has 6 N at 1.94 to 2.33 Å and 2 Al at 2.33 Å, and one Al atom has moved 0.8 Å away from it. At a charge of +2, with two unpaired electrons and 83% of the atoms' spin on one Cr, it has 6 N at 2.04 to 2.20 Å and 3 Al at 2.21 to 2.24 Å. At a charge of +1, with one unpaired electron and 83% of the atoms' spin on one Cr, it has 6 N at 2.11 to 2.24 Å and 6 Al at 2.20 to 2.51 Å. At a charge of 0, it has 6 N at 2.14 to 2.29 Å and 6 Al at 2.21 to 2.39 Å.", "The defect's own relaxation in HSE06 gained 0.11 eV at +6, 0.06 eV at +5, 0.02 eV at +4, 0.01 eV at +3, 0.01 eV at +2, 0.01 eV at +1, 0.02 eV at 0, 0.01 eV at −1, 0.40 eV at −2, 0.01 eV at −3 and 0.01 eV at −4.", "At a charge of +1 the defect can capture a hole from the valence-band top, which frees 2.87 eV. The atoms then move, by 0.9 amu^½ Å in mass-weighted distance, and give 0.68 eV to phonons, so the emission peaks at 2.20 eV. Of that relaxation, 0.25 eV is the correction for the cell's size, mostly for the ions' polarisation beyond it. The motion and its forces are only those within the cell. By the forces that set off that motion, the phonons' mean energy is 91 meV, and so the Huang–Rhys factor is 7.4. That makes the band 0.59 eV wide at half its height in the cold, and 0.60 eV at 300 K. The two states' parabolas cross 1.8 eV up, which is the classical barrier to capture without light. Any error in HSE06's gap passes into these energies. Stiff modes rule the phonons' mean energy, so the Huang–Rhys factor is a lower bound. This isn't the light of a transition within Cr's own d or f shells, which wasn't calculated. This hybrid's light, as it's calculated here, wasn't checked against measurement.", "Where Cr has a partly filled d or f shell, its levels are less sure, since its starting structures and spins come from semilocal functionals, and a hybrid too can misplace such a shell.", "HSE06 often makes so wide a gap too narrow, by a few tenths of an eV or, in the widest, by over 2 eV, so levels may lie further from one edge or both than is given, and one just inside the true gap may be missed."], "on DD-RSH-CAM": ["Our DFT code then relaxed the perfect cell and 17 of the defect's structures in DD-RSH-CAM, on the same lattice. The perfect cell's atoms hardly moved. The valence-band top and the gap of 6.40 eV are DD-RSH-CAM's by our DFT code for the crystal's own cell, whose atoms were relaxed likewise, but on a k-mesh and with its symmetry kept. That hardly changed the gap. DD-RSH-CAM's share of exact exchange falls from 100% at short range to 24% at long range, which is the inverse of the crystal's electronic permittivity, and is half way between at 0.3 Å.", "At each structure's end our DFT code searched for a lower electronic state, with the net spin free. The atoms were held in that search, so it can miss a state that is lower only once they have moved. At a charge of +6 the state that counts is that search's, with opposed moments and no net spin, and lies 1.47 eV below the state with no net spin from which the search began, which is part of its gain on relaxing. At a charge of −3 the state that counts is that search's, with three unpaired electrons, and lies 1.48 eV below the state with one unpaired electron from which the search began, which is part of its gain on relaxing. At a charge of −4 the state that counts is that search's, with opposed moments and no net spin, and lies 0.83 eV below the state with no net spin from which the search began, which is part of its gain on relaxing.", "With r²SCAN, VASP also relaxed the states that are stable or nearly so in a larger supercell, of 156 atoms whose images lie 12.3 Å apart, and corrected them likewise. That changed their energies by −0.15 eV at +3, −0.09 eV at +2, −0.06 eV at +1 and −0.03 eV at 0. DD-RSH-CAM wasn't run in that cell, and its energies at those charges are given the same changes. Any other charge takes the change of the nearest one that was repeated.", "As the Fermi level rises through the gap, the defect's charge goes from +3 to +2, then +1, then 0, then −2. (+3/+2) lies 2.52 eV above the valence-band top and 3.88 eV below the conduction-band bottom. (+2/+1) lies 3.88 eV above the valence-band top and 2.52 eV below the conduction-band bottom. (+1/0) lies 5.58 eV above the valence-band top and 0.82 eV below the conduction-band bottom. (0/−2) lies 5.94 eV above the valence-band top and 0.46 eV below the conduction-band bottom. It takes more than one electron at once (negative U), and there the charge −1 lies 0.92 eV higher.", "That puts (+3/+2) 3.60 eV, (+2/+1) 2.70 eV and (+1/0) 1.25 eV below HSE06's conduction-band bottom.", "At a charge of +3, with three unpaired electrons and 88% of the atoms' spin on one Cr, it has 6 N at 1.94 to 2.33 Å and 2 Al at 2.33 Å, and one Al atom has moved 0.9 Å away from it. At a charge of +2, with four unpaired electrons and 83% of the atoms' spin on one Cr, it has 6 N at 2.03 to 2.37 Å and 3 Al at 2.26 to 2.29 Å. At a charge of +1, with one unpaired electron and 86% of the atoms' spin on one Cr, it has 6 N at 2.11 to 2.24 Å and 6 Al at 2.20 to 2.53 Å. At a charge of 0, it has 6 N at 2.14 to 2.30 Å and 6 Al at 2.20 to 2.39 Å. At a charge of −2, with four unpaired electrons and 84% of the atoms' spin on one Cr, it has 3 N at 1.95 to 2.32 Å and 1 Al at 2.24 Å, and one Al atom has moved 0.8 Å away from it.", "The defect's own relaxation in DD-RSH-CAM gained 1.76 eV at +6, 0.07 eV at +5, 0.17 eV at +4, 0.03 eV at +3, 0.04 eV at +2, 0.01 eV at +1, 0.01 eV at 0, 0.04 eV at −1, 0.78 eV at −2, 1.72 eV at −3 and 0.88 eV at −4.", "At a charge of +3 the defect can capture an electron from the conduction-band bottom, which frees 3.88 eV. The atoms then move, by 4.2 amu^½ Å in mass-weighted distance, and give 0.85 eV to phonons, so the emission peaks at 3.04 eV. Of that relaxation, 0.20 eV is the correction for the cell's size, mostly for the ions' polarisation beyond it. The motion and its forces are only those within the cell. By the forces that set off that motion, the phonons' mean energy is 95 meV. That makes the band 0.67 eV wide at half its height in the cold, and 0.69 eV at 300 K. The two states' parabolas cross 2.7 eV up, which is the classical barrier to capture without light. Any error in DD-RSH-CAM's gap passes into these energies. Stiff modes rule the phonons' mean energy, and far softer ones the atoms' motion, so that Huang–Rhys factor can't be trusted. This isn't the light of a transition within Cr's own d or f shells, which wasn't calculated. This hybrid's light, as it's calculated here, wasn't checked against measurement.", "Where Cr has a partly filled d or f shell, its levels are less sure, since its starting structures and spins come from semilocal functionals, and a hybrid too can misplace such a shell."]}, "run_times": ["HSE06 single point, with a search for lower states, in our DFT code (64 atoms): 76 s on 8 vCPUs (AMD EPYC).", "HSE06 relaxation, with a search for lower states, in our DFT code, 2 runs (64 to 65 atoms): 37 to 1,816 s each on 8 vCPUs (AMD EPYC, Intel Xeon).", "HSE06 band edges of the host in our DFT code, 2 runs (4 atoms): 5 to 7 s each on 16 vCPUs (AMD EPYC, Intel Xeon).", "HSE06 relaxation of the host's own cell in our DFT code (4 atoms): 16 s on 8 vCPUs (Intel Xeon).", "HSE06 relaxation, with a search for lower states, in our DFT code, 14 runs (65 atoms): 15 to 30 s each on one H200.", "DD-RSH-CAM single point, with a search for lower states, in our DFT code (64 atoms): 127 s on 8 vCPUs (AMD EPYC).", "DD-RSH-CAM relaxation, with a search for lower states, in our DFT code, 4 runs (64 to 65 atoms): 60 to 2,042 s each on 8 vCPUs (AMD EPYC, Intel Xeon).", "DD-RSH-CAM band edges of the host in our DFT code (4 atoms): 6 s on 16 vCPUs (AMD EPYC).", "DD-RSH-CAM relaxation of the host's own cell in our DFT code (4 atoms): 20 s on 8 vCPUs (Intel Xeon).", "DD-RSH-CAM relaxation, with a search for lower states, in our DFT code, 16 runs (64 to 65 atoms): 12 to 68 s each on one H200.", "HSE06 single point, with a search for lower states, in our DFT code (65 atoms): 16 s on one H200.", "DD-RSH-CAM single point, with a search for lower states, in our DFT code (65 atoms): 25 s on one H200.", "HSE06 single point of a reference in our DFT code (2 atoms): 151 s on 8 vCPUs (Intel Xeon).", "r²SCAN single point, with a search for lower states, in our DFT code, 5 runs (64 to 65 atoms): 32 to 99 s each on 8 vCPUs (AMD EPYC, Intel Xeon).", "r²SCAN single point of a reference in our DFT code (2 atoms): 21 s on 8 vCPUs (Intel Xeon).", "G₀W₀ of the host in our DFT code (4 atoms): 4 s on 16 vCPUs (AMD EPYC).", "G₀W₀ of a doped supercell in our DFT code (65 atoms): 37 s on 16 vCPUs (Intel Xeon)."]}